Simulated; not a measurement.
{"formula": "Cu3AsS4", "space_group": "Pmn2_1", "property": "elastic stiffness", "method": {"name": "r²SCAN, from the stresses under strains of about 1% with the atoms relaxed, at 0 K", "program": "dft", "known_error": "In our tests of r²SCAN on semiconductors and insulators without moments, the bulk modulus was typically 6% from the measured one (167 crystals), and the shear modulus 4%, mostly too high (57)."}, "notes": ["The constants are the independent ones, in Voigt's notation, with x along a and y in the plane of a and b.", "The first three moduli are a polycrystal's, as Hill's means of Reuss's and Voigt's bounds, and they give the sound speeds and the Debye temperature. The hydrostatic bulk modulus is a single crystal's, in the limit of zero pressure. The minimum conductivity is Cahill's estimate of what vibrations alone would carry in the same solid fully disordered, at high temperature, and isn't the crystal's.", "An elastically stable crystal can still have unstable vibrations.", "The remaining notes are on the crystal's structure and ground state.", "r²SCAN puts Cu's and Ag's filled d levels too high, so such a compound's gap is typically 0.6 to 1.1 eV too narrow, and can close."], "values": {"bulk_modulus_GPa": 81.5, "shear_modulus_GPa": 36.9, "young_modulus_GPa": 96.3, "poisson_ratio": 0.3, "elastically_stable": true, "elastic_constants_GPa": {"C11": 129, "C12": 61.3, "C13": 44.6, "C22": 131, "C23": 46.7, "C33": 169, "C44": 31.3, "C55": 31.5, "C66": 34.6}, "density_g_per_cm3": 4.52, "hydrostatic_bulk_modulus_GPa": 81.3, "bulk_modulus_bounds_GPa": [81.3, 81.7], "shear_modulus_bounds_GPa": [35.9, 38.0], "universal_anisotropy_index": 0.29, "bulk_over_shear_modulus": 2.21, "young_moduli_along_x_y_z_GPa": [97.4, 97.7, 148], "linear_compressibilities_along_x_y_z_per_TPa": [4.48, 4.27, 3.55], "longitudinal_sound_speed_km_per_s": 5.38, "transverse_sound_speed_km_per_s": 2.86, "mean_sound_speed_km_per_s": 3.2, "debye_temperature_K": 362, "minimum_lattice_thermal_conductivity_W_per_m_K": 0.9}, "measured": ["Measured on Cu3AsS4 (phase not stated): Young's modulus 132 GPa (298 K).", "Measured: density 4.4 g/cm³ (enargite, specific gravity).", "Measured: density 4.44 g/cm³ (enargite).", "Measured: density 4.5 g/cm³ (enargite, specific gravity).", "Measured on Cu3AsS4 (phase not stated): longitudinal speed of sound 5.5 km/s (298 K, ultrasound).", "Measured on Cu3AsS4 (phase not stated): shear modulus 47.5 GPa (298 K, ultrasound).", "Measured on Cu3AsS4 (phase not stated): transverse speed of sound 3.3 km/s (298 K, ultrasound)."], "structure": {"cell": {"a": 7.375, "b": 6.408, "c": 6.125}, "sites": [["Cu", "2a", 0, 0.1597, 0], ["Cu", "4b", 0.2493, 0.3284, 0.5047], ["As", "2a", 0, 0.8298, 0.4982], ["S", "2a", 0, 0.1573, 0.372], ["S", "2a", 0, 0.8269, 0.8647], ["S", "4b", 0.2489, 0.6625, 0.3748]], "relaxed_in": "r²SCAN", "starting_structure": "a measured one from the Crystallography Open Database"}, "ground_state": {"method": "r²SCAN", "program": "dft", "energy_above_hull_meV_per_atom": 24, "magnetic_order": "none"}, "run_times": {"this_property": ["r²SCAN relaxation in a fixed cell for the elastic constants, 6 runs (16 atoms, 720 k-points): from 3.5 min to 5.4 min (both of those: 5 steps) on 16 vCPUs (AMD EPYC), summing to 28 min."]}}